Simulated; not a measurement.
{"formula": "C4H4N4O", "space_group": "P2_1/c", "property": "band gap", "method": {"name": "HSE06, without phonons or spin–orbit coupling, but for the values that name the coupling", "program": "dft", "known_error": "In our tests on crystals of molecules or rare-gas atoms, HSE06's gap was 2 to 4.6 eV narrower than our G₀W₀'s and 3.8 narrower than one measured band gap, though 0.3 above one edge of absorption."}, "notes": ["HSE06's band edges were sought on its k-mesh, at points where the ground state's bands lie at or near their edges, and where its own levels pointed to a narrower gap. So a place that symmetry doesn't fix is usually taken from those bands, and is only rough.", "Coordinates of k are in the reciprocal axes of the conventional cell."], "structure": {"cell": {"a": 6.265, "b": 8.694, "c": 10.675, "beta": 106.89}, "sites": [["C", "4e", 0.1175, 0.2111, 0.4065], ["C", "4e", 0.1294, 0.2054, 0.0268], ["C", "4e", 0.2868, 0.7216, 0.7133], ["C", "4e", 0.3336, 0.6935, 0.853], ["H", "4e", 0.1904, 0.2171, 0.8451], ["H", "4e", 0.2161, 0.1057, 0.4299], ["H", "4e", 0.2401, 0.6132, 0.6608], ["H", "4e", 0.4378, 0.7344, 0.1948], ["O", "4e", 0.3301, 0.0128, 0.7594], ["N", "4e", 0.1085, 0.667, 0.1642], ["N", "4e", 0.1416, 0.1364, 0.1208], ["N", "4e", 0.1427, 0.519, 0.1891], ["N", "4e", 0.3731, 0.6678, 0.9634]], "relaxed_in": "r²SCAN+rVV10", "starting_structure": "a measured one from the Crystallography Open Database"}, "values": {"band_gap_eV": 4.77, "gap_type": "indirect", "valence_top_at": "Γ", "conduction_bottom_at": "zone-boundary point k = (0.5, 0, −0.5)", "least_direct_gap_eV": 4.82, "least_direct_gap_at": "near k = (0.2, 0, 0.05)", "band_gap_with_spin_orbit_eV": 4.77}, "ground_state": {"method": "r²SCAN+rVV10", "program": "dft", "energy_above_hull_meV_per_atom": 506, "band_gap_eV": 3.25, "magnetic_order": "none"}, "notes_on_the_results": {"notes": ["Spin–orbit coupling doesn't change the gap in r²SCAN on this structure, and so is taken not to change HSE06's.", "The remaining notes are on the crystal's structure and ground state.", "Its volume ends 9% smaller than in the measured structure from which it began. The calculation leaves out thermal and zero-point expansion."]}, "run_times": {"this_property": ["HSE06 single point with band energies (52 atoms, 12 k-points, bands at 7 k-points): 22 s on 16 vCPUs (AMD EPYC).", "r²SCAN single point, 2 runs (52 atoms): 4 s (20 k-points) and 8 s (72 k-points) on 16 vCPUs (AMD EPYC).", "r²SCAN single point with band energies, 2 runs (52 atoms, 20 k-points): 8 s (bands at 25 k-points) and 55 s (bands at 69 k-points) on 16 vCPUs.", "r²SCAN+SOC single point with band energies (52 atoms, 20 k-points, with a search for the band edges over many further k-points): 18 s on 16 vCPUs (AMD EPYC).", "Together these used 31 vCPU-minutes.", "Of these, the runs added for a study of the band edges with spin–orbit coupling (methods run: r²SCAN, r²SCAN+SOC) used 25 vCPU-minutes.", "A calculation may also rest on runs that weren't added for it."]}}